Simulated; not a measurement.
{"formula": "HfPdZn4", "space_group": "P6/mmm", "property": "electric field gradients and quadrupole couplings", "method": {"name": "r²SCAN", "program": "our DFT code", "known_error": "In our tests on 74 crystals, 83 quadrupole couplings of various elements lay typically 10% from the measured ones, and within 25% four times in five, though small ones can be far off."}, "notes": ["The gradients are for atoms at rest. Vzz is the tensor's principal value of largest size. A coupling is the size of eQVzz/h, for the isotope's tabulated quadrupole moment Q (Stone, IAEA, INDC(NDS)-0833, 2021).", "Spin–orbit coupling is left out, which can move the gradients at and beside Hf. In our tests it moved some heavy elements' by next to nothing, and Bi's in Bi₂Se₃ by over half.", "The gradient at Pd is what is left of large parts that cancel. In our repeats of gradients over 0.3 × 10²¹ V/m² that passed our other checks, our DFT code's and VASP's sizes differed by over a quarter at 3 of 36 sites of Pd and 12 of 55 of Pt."], "caution": "Some of these results are doubtful; see the notes after them.", "values": {"sites": {"Hf": {"Vzz_1e21_V_per_m2": -25.4, "asymmetry": 0.0, "isotope": "177Hf", "quadrupole_coupling_size_MHz": 2068, "highest_NQR_line_MHz": 443}, "Pd": {"Vzz_1e21_V_per_m2": -2.4, "asymmetry": 0.0, "isotope": "105Pd", "quadrupole_coupling_size_MHz": 38.2, "highest_NQR_line_MHz": 11.5}, "Zn": {"Vzz_1e21_V_per_m2": 4.6, "asymmetry": 0.0, "Vzz_axis": "along c (towards a neighbouring Zn)", "isotope": "67Zn", "quadrupole_coupling_size_MHz": 13.6, "highest_NQR_line_MHz": 4.07}}}, "structure": {"cell": {"a": 4.282, "c": 5.731}, "sites": [["Hf", "1a", 0, 0, 0], ["Pd", "1b", 0, 0, 0.5], ["Zn", "4h", "1/3", "2/3", 0.2637]], "relaxed_in": "r²SCAN", "starting_structure": "a calculated one from the Alexandria database"}, "ground_state": {"method": "r²SCAN", "program": "our DFT code", "energy_above_hull_meV_per_atom": 27, "magnetic_order": "none"}, "notes_on_the_results": {"notes": ["At Hf and Pd, a coarser mesh of k-points may change the gradient by up to a quarter, or by 0.04 × 10²¹ V/m² where it is small."]}, "run_times": {"this_property": ["Our DFT code, r²SCAN single point with electric field gradients, 2 runs (6 atoms): 20 s (2,475 k-points) and 39 s (5,054 k-points) on 4 vCPUs (AMD EPYC)."]}}